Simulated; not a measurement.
{"formula": "ZnV2O6", "space_group": "C2/m", "property": "core-level binding energy in X-ray photoemission", "of": {"line": "O 1s"}, "method": {"name": "HSE06 without the valence electrons' spin–orbit coupling, with a core electron taken out of one atom in a supercell of 54 atoms, and the valence electrons relaxed (ΔSCF)", "program": "dft", "known_error": "In our tests without moments, this calculation in HSE06 missed 25 measured lines of B to Ti by 0.45 eV on average, mostly on the low side."}, "notes": ["The hole leaves the supercell charged. The DFT code adds 0.46 eV for its periodic images, with the electrons' permittivity of 4.7 to 5.9 that it gives in r²SCAN.", "Counted from the valence band's top, an energy tells as much of that top as of the atom's charge, and a spectrum that is counted from the Fermi level would lie higher.", "The sites of O are numbered as the structure lists them, and a value without a site is the mean over its atoms.", "The energies are the calculation's own, with no measured line to set their scale. In the supercell, the DFT code's search for a lower state of the electrons was off. Satellites, vibrations and surfaces are left out.", "The remaining notes are on the crystal's structure and ground state.", "A measured crystal that otherwise matches it is reported with a distortion to a lower symmetry, which the calculated one lacks.", "In our tests on thirteen oxides of pentavalent V, the gap in r²SCAN was from 13% narrower than the measured one to 30% wider, and more often wider."], "structure": {"cell": {"a": 9.265, "b": 3.478, "c": 6.633, "beta": 110.35}, "sites": [["Zn", "2a", 0, 0, 0], ["V", "4i", 0.1958, 0, 0.6607], ["O", "4i", 0.0379, 0, 0.7276], ["O", "4i", 0.3059, 0, 0.4325], ["O", "4i", 0.3458, 0, 0.8888]], "relaxed_in": "r²SCAN", "starting_structure": "a measured one from the Crystallography Open Database"}, "values": {"binding_energy_from_the_valence_band_top_eV": 526.67, "binding_energy_from_the_valence_band_top_by_site_eV": {"O1": 526.53, "O2": 526.67, "O3": 526.82}, "counted_from": "the valence band's top"}, "ground_state": {"method": "r²SCAN", "program": "dft", "energy_above_hull_meV_per_atom": 4, "magnetic_order": "none"}, "notes_on_the_results": {"notes": ["The same calculation in plain r²SCAN gives a mean of 528.08 eV. Part of that difference is the core's own, and alike in all of the element's crystals.", "The energies include +0.09 eV, by which a finer search of the k-points moves their zero in the ground state's own functional.", "The remaining notes are on the crystal's structure and ground state.", "The crystal's relaxation began in space group C2 with 9 atoms in the primitive cell, and ended within 0.03 Å of the higher symmetry of space group C2/m."]}, "run_times": {"this_property": ["HSE06 single point (9 atoms, 60 k-points): 24 s on 16 vCPUs (AMD EPYC).", "r²SCAN DFPT permittivity and Born charges with their ground state (9 atoms, 200 k-points, 800-point k-mesh for the field's response in a reduced basis): 94 s on 16 vCPUs (AMD EPYC).", "pydefect, image-charge correction: 1 s on 4 vCPUs (Intel Xeon).", "HSE06 ΔSCF core-level binding energy from a ground state and a spin-polarised core-hole run, 3 runs (54 atoms, 9 k-points): 14 to 18 min each on 16 vCPUs (AMD EPYC), summing to 47 min.", "r²SCAN single point (9 atoms, 54 k-points): 4 s on 4 vCPUs (AMD EPYC).", "r²SCAN ΔSCF core-level binding energy from a ground state and a spin-polarised core-hole run, 3 runs (54 atoms, 9 k-points): 32 to 41 s each on 16 vCPUs (AMD EPYC), summing to 1.9 min.", "Together these used 14 vCPU-hours."]}}